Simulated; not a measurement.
{"formula": "Cs2MnSnS4", "space_group": "Fddd", "property": "relaxed structure and formation energy", "method": {"name": "r²SCAN+rVV10", "program": "dft"}, "notes": ["A learned potential took the relaxation's first steps, and DFT finished it. No distortion of lower symmetry was looked for, except any that an order of spins or orbitals brings, so the crystal may be unstable against one.", "The values with spin–orbit coupling rest on a further run, with no atom moved and the spins started along c. All the others leave it out.", "The hull is built from a list of measured and predicted phases of these elements, in the same method. Most of those were relaxed by a learned potential and then loosely by DFT, which in a few left the potential's cell as it was.", "In our tests the cohesive energies of 22 transition metals missed by 0.4 eV per atom on average, and a compound carries its elements' errors in proportion.", "Our list of phases has no other structure of this formula, so none was compared.", "Its gap is called direct or indirect in the zone of the magnetic cell, which is twice as large as the crystal's primitive cell and folds its bands.", "Without a U, the gap in r²SCAN+rVV10 of a compound with moments on an open d shell can be several times too narrow.", "r²SCAN+rVV10 can choose the wrong magnetic order, or give one to a crystal that really has none."], "values": {"formation_energy_eV_per_atom": -1.131, "energy_above_hull_meV_per_atom": 18, "cohesive_energy_eV_per_atom": 3.73, "band_gap_eV": 2.22, "gap_is_direct": true, "least_direct_gap_eV": 2.22, "density_g_per_cm3": 3.67, "volume_Å3_per_atom": 32.07, "magnetic_order": "antiferromagnetic", "kind_of_order_is_decided_in_this_method": true, "net_moment_μB_per_formula_unit": 0.0, "formation_energy_with_spin_orbit_eV_per_atom": -1.129, "band_gap_with_spin_orbit_eV": 2.22, "dimensions_of_bonding": 3, "is_polar": false, "nearest_neighbours_Å": {"Sn–S": 2.4, "Mn–S": 2.44, "Cs–S": 3.62}, "neighbours": {"Cs": "8 S at 3.62 to 3.78 Å", "Mn": "4 S at 2.44 Å and 2 Sn at 3.07 Å [MnS₄ tetrahedron, angles 100 to 115°]", "Sn": "4 S at 2.40 Å and 2 Mn at 3.07 Å [SnS₄ tetrahedron, angles 103 to 113°]", "S": "1 Sn at 2.40 Å, 1 Mn at 2.44 Å (Sn–S–Mn 79°) and 4 Cs at 3.62 to 3.78 Å"}, "lowest_mixture_of_other_formulas": [{"formula": "Cs2SnS3", "space_group": "C2/m", "share_of_atoms": 0.5, "formation_energy_eV_per_atom": -1.16, "structure_is_by_analogy": true}, {"formula": "Cs2Mn3S4", "space_group": "Ibam", "share_of_atoms": 0.375, "formation_energy_eV_per_atom": -1.342, "structure_is_from": "the Materials Project"}, {"formula": "SnS2", "space_group": "P-3m1", "share_of_atoms": 0.125, "formation_energy_eV_per_atom": -0.521, "structure_is_from": "the Materials Project"}], "energy_above_that_mixture_meV_per_atom": 18}, "structure": {"origin_choice": 2, "cell": {"a": 6.132, "b": 13.853, "c": 24.158}, "sites": [["Cs", "16g", 0.125, 0.125, 0.4457], ["Mn", "8a", 0.125, 0.125, 0.125], ["Sn", "8b", 0.125, 0.125, 0.625], ["S", "32h", 0.1197, 0.2791, 0.9295]], "relaxed_in": "r²SCAN+rVV10", "before_relaxation": {"source": "a calculated one from the Alexandria database", "space_group": "Fddd", "origin_choice": 2, "cell": {"a": 6.179, "b": 14.493, "c": 24.812}, "sites": [["Cs", "16g", 0.125, 0.125, 0.4461], ["Mn", "8a", 0.125, 0.125, 0.125], ["Sn", "8b", 0.125, 0.125, 0.625], ["S", "32h", 0.1214, 0.2821, 0.9277]]}}, "notes_on_the_results": {"notes": ["Through its 4 S, Mn shares edges with 2 Sn. Through its 4 S, Sn shares edges with 2 Mn. That count leaves out Cs.", "The formation energy is relative to bcc Cs, antiferromagnetic δ-Mn (lower in r²SCAN+rVV10 than its usual form), grey Sn and orthorhombic S₈."], "on_the_method": {"known_error": "On compounds with a large volume per atom in our tests, it missed measured formation enthalpies by 0.06 eV per atom and volumes by 1.7% on average. Its competing phases and elements may have used any of our builds. Put on one zero, their energies agreed within 0.13 meV per atom in nine of ten, but about one magnetic run in fifty ended in another state."}}, "run_times": {"relaxation_and_ground_state": ["The learned potential PET-OMat, first guess at the structure, which DFT may not use (16 atoms): 6 s on 4 vCPUs (AMD EPYC).", "r²SCAN+rVV10 single point, 4 runs (16 atoms, spin-polarised): from 20 s (20 k-points) to 27 s (20 k-points, light settings) on 4 vCPUs (Intel Xeon), summing to 90 s.", "r²SCAN+rVV10 single point, 6 runs (spin-polarised): from 5 s (32 atoms, 10 k-points, light settings) to 24 s (32 atoms, 48 k-points) on 16 vCPUs, summing to 85 s.", "r²SCAN+rVV10 relaxation (16 atoms, 20 k-points, spin-polarised, 6 steps): 22 s on 16 vCPUs (Intel Xeon).", "r²SCAN+rVV10 single point with band energies, 3 runs (32 atoms, spin-polarised): from 19 s (12 k-points, bands at 12 k-points) to 2.1 min (48 k-points, bands at 82 k-points) on 16 vCPUs (Intel Xeon), summing to 3.1 min.", "r²SCAN+rVV10+SOC single point with band energies (32 atoms, 12 k-points, bands at 12 k-points): 40 s on 16 vCPUs (AMD EPYC).", "Together these used 96 vCPU-minutes."]}}